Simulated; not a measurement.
{"step": "Ta(NH)F2* + H* → Ta(NH)F* + HF*", "face": "ε-TaN(10-11)", "about": "Part of a network of reactions for the thermal atomic layer deposition of TaN on itself. The slab was cut from the crystal at rev-vdW-DF2's lattice (a = 5.210, c = 2.913 Å), and is 9.2 Å thick, with its lowest 58% of atoms held and N outermost. In rev-vdW-DF2 it had the lowest surface energy of 12 endings with the film's own formula, of 4 low-index faces that aren't polar, each in its smallest cell. In rev-vdW-DF2's tests of this slab with Cl, CO and an adatom, a finer k-mesh than the energies' moved an energy of adsorption by up to 0.02 eV (0.7%), a wider cell (where the site was the same) by 0.006 eV (0.3%), and more held layers by 0.03 eV (1.1%), where the percentages are of those energies' mean size. Vibrations are taken on a rigid slab, so by the reduced mass the stretch of a bond to one of its N, other than H's, can be a quarter or more too low. The film is taken to be this form of the crystal, though it may grow in another, or be amorphous.", "method": "Plane-wave PAW DFT in our DFT code. rev-vdW-DF2 made the structures and vibrations, from starts that learned potentials proposed, and r²SCAN+rVV10, optB88-vdW and RPBE are single points on those structures. optB88-vdW is close kin to rev-vdW-DF2, so their agreement shows little, and RPBE has no dispersion, so it binds large fragments too weakly. A star marks what is adsorbed. Each fragment is alone in its cell on a clean face, where a film that grows is crowded and rough. Energies are electronic, with no zero-point energy unless they say so. The slab is Ta48N48, with its lowest 56 atoms held, in a cell of 1.12 nm² by 25 Å, with a dipole correction. Its k-mesh is 2×2 shifted for structures and 3×3 shifted for energies, which are extrapolated from a Gaussian smearing of 0.2 eV. Each energy had a search for lower electronic states. rev-vdW-DF2's also tested for a magnet, and the other methods have spin only where it found one. Wavenumbers are with the slab held still, so by the reduced mass the stretch of a bond to one of its atoms is too low, by up to about half where that atom is much the lighter. Reactants and products are each at their lowest found, and apart, from runs that aren't among those timed here. Atoms count as bonded within 1.22 times the sum of their covalent radii plus 0.1 Å, and hollows of different stacking aren't told apart.", "search": "The learned potential PET-MAD began 36 scans and 80 guesses with the bonds half made, and refined the lowest, which it also tried at 24 other places. Another learned potential climbed from 32 copies of the lowest tops. DFT tried 2 of the lowest paths, and a lower one may exist. Moves between sites and conformers are taken to be faster than the step. One calculator jumped between all these structures, which is the likely cause of any warning on its trajectory's energy.", "known_errors": ["Against 15 barriers of small molecules on Ru, Rh, Ir and NiAl, derived from measurements (three are those of functionals that match molecular beams, one of them RPBE), the mean absolute error was 0.41 eV (46% of the mean size) in rev-vdW-DF2, 0.50 (55%) in r²SCAN+rVV10, 0.35 (39%) in optB88-vdW and 0.16 (18%) in RPBE. On average rev-vdW-DF2 put the 7 from the gas 0.56 eV (77%) too low, the 5 splittings on the surface 0.29 eV (31%) too low and the 3 recombinations 0.28 eV (22%) too high. In rev-vdW-DF2, 29 differences between them of over 0.2 eV (0.87 on average) were 58% off, and 86% had the right sign. So rev-vdW-DF2 missed our pass mark (0.2 eV and 25%, with differences under 50% off and 85% right in sign). RPBE met it. Trends between faces are barely tested. No measured case had a halogen, a precursor or a large ligand, or was on Mo or a silicide.", "In all 26 whole reactions that were checked against tabulated enthalpies (of metal halides, carbonyls and RuO₄), all four methods put the way from the gaseous precursor to the film too far uphill, by a mean 1.6 to 1.9 eV a molecule (47% to 57% of the mean size). Their spread doesn't show this error, and how it's shared among the steps is unknown.", "A random 162 steps were searched again on PET-MAD alone, about three times as hard and from another seed. In rev-vdW-DF2 its top was over 0.1 eV lower (about 14% of a typical barrier) in 24, and that much higher in 11. Only 10 of the lower ones were converged saddles that lead to the products, and those were at most 0.5 eV lower.", "As a test of the program alone, VASP made r²SCAN+rVV10 single points on the same structures for 1099 steps of smaller fragments without spin. Its barriers differed from our DFT code's by a mean 0.004 eV (0.6% of their mean size), and by at most 0.03."], "outcome": "On the lowest proposed path DFT couldn't converge this step's saddle, so the barrier is only an estimate, which may be too high or too low. The top is no stationary point: DFT relaxed it with its reacting coordinates held where PET-MAD's path was highest, and with springs on any other bond within the adsorbate that was about to part. ", "in_rev-vdW-DF2": {"apart": {"Ta(NH)F2*": "Ta to 1 N and 4 Ta; F to 1 Ta; N to 2 Ta", "H*": "H to 2 Ta", "Ta(NH)F*": "Ta to 1 N and 4 Ta; N to 2 Ta"}, "at_the_top": {"bonds_to_the_slab_Å": {"Ta1–N(s)": [2.0, 2.17], "Ta1–Ta(s)": [2.76, 3.22, 3.31, 3.33], "N4–Ta(s)": [2.06]}, "own_bonds_Å": {"Ta1–F2": 1.88, "Ta1–N4": 2.0, "N4–H5": 1.02, "F3–H6": 0.97}, "bader_charge_e": 0.27, "bader_charges_e": {"Ta1": 2.05, "F2": -0.67, "F3": -0.77, "N4": -1.42, "H5": 0.39, "H6": 0.68}, "work_function_eV": {"clean": 4.28, "with_it": 4.55}, "d_band_centre_of_the_bonded_atoms_when_clean_eV": 0.95, "largest_move_of_a_slab_atom_Å": 0.19, "wavenumbers_cm-1": "51i 36 64 106 112 143 152 158 189 521 592 612 639 695 744 751 3128 3404", "structure_Å": "Ta1 0.00 0.00 1.09; F2 -0.90 0.32 2.72; F3 0.33 3.07 2.34; N4 1.82 -0.82 1.16; H5 2.20 -1.31 1.98; H6 -0.20 3.39 1.59; Ta(s) -1.36 0.02 -1.30; Ta(s) 0.63 -2.64 -0.83; Ta(s) 0.59 2.59 -0.87; N(s) 0.70 0.55 -0.88; Ta(s) 2.82 -0.04 -0.46; N(s) -0.89 -1.54 0.18"}}, "notes": ["HF* has no energy, as it relaxed to F* + H*."], "doubts": ["Some of these results are doubtful; see the notes after them."], "notes_on_the_results": {"doubts": ["No minimum was found for HF on this face, so the barrier leaves out the products. With HF as a gas they lie 3.15 eV above the reactants in rev-vdW-DF2, and 0.26 eV above this top, so freeing it takes at least that much more."]}, "run_times": ["a search for a fragment's poses with the learned potential PET-MAD (101 atoms): 415 s on 16 vCPUs (AMD EPYC).", "a search for a step's saddles with the learned potential PET-MAD (102 atoms): 5,179 s on 16 vCPUs (Intel Xeon).", "rev-vdW-DF2 search for a saddle and its ends in our DFT code, with the learned potential PET-MAD choosing the steps, 2 runs (102 atoms): 2,438 to 9,494 s each on 16 vCPUs (Intel Xeon).", "rev-vdW-DF2 relaxation of a slab in our DFT code (96 atoms): 72 s on 16 vCPUs (AMD EPYC).", "rev-vdW-DF2 single point on a slab in our DFT code, with a search for lower electronic states, 3 runs (96 to 102 atoms): 51 to 1,028 s each on 16 vCPUs (AMD EPYC, Intel Xeon).", "r²SCAN+rVV10 single point on a slab in our DFT code, with a search for lower electronic states, 2 runs (96 to 102 atoms): 367 to 514 s each on 16 vCPUs (AMD EPYC, Intel Xeon).", "optB88-vdW single point on a slab in our DFT code, with a search for lower electronic states, 2 runs (96 to 102 atoms): 78 to 138 s each on 16 vCPUs (AMD EPYC).", "RPBE single point on a slab in our DFT code, with a search for lower electronic states, 2 runs (96 to 102 atoms): 153 to 242 s each on 16 vCPUs (Intel Xeon).", "searches for saddles and their ends with a learned potential, and not DFT (102 atoms): 34 s on one shared H100.", "rev-vdW-DF2 force constants of an adsorbate by finite differences in our DFT code (102 atoms): 860 s on 16 vCPUs (AMD EPYC)."]}